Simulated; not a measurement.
{"formula": "CoRh5Pt6", "space_group": "Immm", "property": "magnetocrystalline anisotropy and orbital moments", "method": {"name": "r²SCAN with spin–orbit coupling, in the projected form, by second variation, summed by tetrahedra", "program": "dft", "known_error": "On 20 ferromagnetic metals in our tests, given their measured structures and orders, it had the measured easy direction for 16 and the anisotropy constant within a factor of two for 10, but another order can reverse its sign. r²SCAN has no unique form for spins that can tilt. On 60 random magnets with small cells, in the DFT code but with smearing, older PAW data and coarser k-meshes, the spin–orbit part in its multicollinear form, which we trust less, differed from the projected form's by a median of 21%, and had the other sign for 6. In the projected form, second variation came within 10% of self-consistent runs for 56 of the 58 of those that had both."}, "notes": ["The anisotropy field is 2K/M, the magnetic hardness is √(K/μ₀M²), and the bound on the energy product is for a coercivity as large as that field.", "With so heavy an element, second variation can be a third off a self-consistent result.", "The anisotropy is for 0 K, and includes the dipolar energy. We haven't tested the orbital moments against measurements.", "An element's sites are numbered as they come in the structure.", "The remaining notes are on the crystal's structure and ground state.", "r²SCAN puts the magnetic metals Cr, Fe and Co too low in energy beside many of their compounds, so one that has been made can seem unstable, most of all where that element is among its competing phases.", "The magnetic orders were compared without spin–orbit coupling, which is strong on Rh, and can change which is lowest.", "r²SCAN can give a metal moments that are too large, or that the real one lacks, and can choose the wrong order."], "values": {"anisotropy_constant_MJ_per_m3": 3.59, "anisotropy_energy_meV_per_magnetic_atom": 3.9, "easy_axis": "b", "hard_axis": "a", "direction_is_clear_of_the_k_point_error": true, "anisotropy_field_T": 18, "magnetic_hardness_parameter": 4.34, "bound_on_the_energy_product_kJ_per_m3": 48, "spin_magnetisation_T": 0.49, "orbital_moments_μB": {"spins along b": {"Co": 0.104, "Rh1": 0.058, "Rh2": 0.058, "Rh3": 0.068, "Pt1": 0.055, "Pt2": 0.049}, "spins along c": {"Co": 0.066, "Rh1": 0.058, "Rh2": 0.055, "Rh3": 0.057, "Pt1": 0.077, "Pt2": 0.04}}}, "structure": {"cell": {"a": 3.85, "b": 7.765, "c": 11.558}, "sites": [["Co", "2a", 0, 0, 0], ["Rh", "2d", 0.5, 0, 0.5], ["Rh", "4i", 0, 0, 0.3362], ["Rh", "4j", 0.5, 0, 0.1645], ["Pt", "4h", 0, 0.2562, 0.5], ["Pt", "8l", 0, 0.2469, 0.1661]], "relaxed_in": "r²SCAN", "starting_structure": "a calculated one from the Alexandria database"}, "ground_state": {"method": "r²SCAN", "program": "dft", "energy_above_hull_meV_per_atom": 18, "magnetic_order": "ferromagnetic"}, "notes_on_the_results": {"notes": ["Spin–orbit coupling is added to the collinear state by second variation. In r²SCAN the spin moments within atomic spheres are Co 2.30, Rh1 0.76, Rh2 0.53, Rh3 0.69, Pt1 0.37, Pt2 0.32 μB. The magnetic atoms are taken to be those of Co.", "The easiest direction is b. Spins along c cost 3.87 meV per magnetic atom more, and along a, the hardest, 6.91. The barrier between the first two is K = 3.59 MJ/m³, to within about 0.15 from the k-points and how they are summed.", "In meV per magnetic atom, the energy along c less that along b is made of +3.56 from spin–orbit coupling in second variation with smearing, +0.32 from removing the smearing and −0.01 from the dipolar fields between the atoms (without a sample's shape). Half the change in each element's spin–orbit energy is Co +0.62, Rh −1.81, Pt +4.29. That splits what two elements cause together equally between them, and would add up to the first part if second order were exact.", "Orbital moments are means over a site's atoms, projected on orthogonalised (Löwdin) atomic orbitals, in second variation, and positive where parallel to the atom's spin.", "The dipolar part is summed over the spin density of the run without spin–orbit coupling. It leaves out each atom's field on itself, taking an atom to be all the points that lie nearest to it.", "In its projected form, r²SCAN sees the spin density only along the direction that is being tested, so a tilt of the spins away from that direction has no exchange field.", "The finest k-mesh has 10,125 points. The directions' energies are summed on it by tetrahedra, which have no smearing but converge more slowly with the k-mesh. The density, the spin and orbital moments and the elements' shares have a Gaussian smearing of 0.1 eV. The PAW data and the cutoff, of 627 eV, are the defaults of the DFT code."]}, "run_times": {"this_property": ["r²SCAN single point (12 atoms, 375 k-points, spin-polarised): 74 s on 8 vCPUs (Intel Xeon).", "NumPy and SciPy, dipolar sum over the spin density: 5 s on 8 vCPUs (Intel Xeon).", "r²SCAN single point with force-theorem magnetic anisotropy, continued from the converged state, 2 runs (12 atoms, 375 k-points, spin-polarised): 19 min (3,000-point k-mesh for the non-self-consistent bands) and 20 min (10,125-point k-mesh for the non-self-consistent bands) on 8 vCPUs (Intel Xeon).", "Together these used 5.3 vCPU-hours."]}}